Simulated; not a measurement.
{"formula": "Rb5Br2Cl3", "space_group": "C2/m", "property": "effective masses", "method": {"name": "r²SCAN+rVV10 without spin–orbit coupling or phonons, as the bare bands' conductivity masses, averaged over each edge's carriers at 300 K", "program": "The DFT code and BoltzTraP2 26.3.1", "known_error": "We have no test on bands as narrow as its holes', whose masses depend strongly on the functional, and whose real carriers often hop as small polarons, while in our tests the electrons' masses of 12 semiconductors were 8% off HSE06's."}, "notes": ["A carrier's mass is the harmonic mean over directions.", "The distance to the next band is the least at one k-point, among the states within 0.1 eV of the edge.", "The remaining notes are on the crystal's structure and ground state.", "The gap of a halide in r²SCAN+rVV10 is typically 25 to 35% too narrow, by our tests."], "structure": {"cell": {"a": 16.937, "b": 4.552, "c": 12.116, "beta": 126.46}, "sites": [["Rb", "2a", 0, 0, 0], ["Rb", "4i", 0.0952, 0, 0.4135], ["Rb", "4i", 0.2923, 0, 0.195], ["Br", "4i", 0.3302, 0, 0.7308], ["Cl", "2d", 0, 0.5, 0.5], ["Cl", "4i", 0.1145, 0, 0.8734]], "relaxed_in": "r²SCAN+rVV10", "starting_structure": "a calculated one from the Alexandria database"}, "values": {"electron_mass_mₑ": 0.43, "electron_masses_by_direction_mₑ": {"at 14° from a": 0.46, "across that direction": 0.42}, "electron_density_of_states_mass_mₑ": 0.43, "effective_density_of_conduction_states_at_300_K_per_cm3": 7e+18, "conduction_bottom_at": "Γ", "distance_to_the_next_conduction_band_eV": 1.67, "hole_mass_mₑ": 3.5, "hole_masses_by_direction_mₑ": {"along b": 1.5, "along a": 6.5, "normal to the ab plane": 23}, "hole_density_of_states_mass_mₑ": 3.7, "effective_density_of_valence_states_at_300_K_per_cm3": 1.8e+20, "valence_top_at": "Γ", "distance_to_the_next_valence_band_eV": 0.01}, "ground_state": {"method": "r²SCAN+rVV10", "program": "dft", "energy_above_hull_meV_per_atom": 45, "magnetic_order": "none"}, "run_times": {"this_property": ["r²SCAN+rVV10 single point with band energies, 5 runs (10 atoms, 30 k-points): from 5 s (bands at 171 k-points) to 13 s (bands at 320 k-points) on 16 vCPUs, summing to 39 s.", "r²SCAN+rVV10 single point with band energies (10 atoms, 30 k-points, bands at 18 k-points): 8 s on 4 vCPUs (Intel Xeon).", "BoltzTraP2, band interpolation and Boltzmann transport (10 atoms, 11 bands, 324 irreducible k-points): 12 s on 4 vCPUs (AMD EPYC).", "Together these used 12 vCPU-minutes."]}}